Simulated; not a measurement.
{"formula": "TlHg2PdBr8", "space_group": "P-1", "property": "relaxed structure and formation energy", "method": {"name": "r²SCAN+rVV10", "program": "our DFT code", "known_error": "On layered crystals in our tests, it missed measured formation enthalpies by 0.08 eV per atom and volumes by 1.9% on average. Its competing phases and elements may have used any of our builds. Put on one zero, their energies agreed within 0.13 meV per atom in nine of ten, but about one magnetic run in fifty ended in another state."}, "notes": ["The values with spin–orbit coupling rest on a further run, with no atom moved and the spins started along c. All the others leave it out. In our tests on six compounds, our DFT code and VASP differed by 0.01 eV per atom on average in the coupling's effect on the formation energy.", "The hull is built from a list of measured and predicted phases of these elements, in the same method. Most of those were relaxed by a learned potential and then loosely by DFT, which in a few left the potential's cell as it was.", "In our tests the cohesive energies of 22 transition metals missed by 0.4 eV per atom on average, and a compound carries its elements' errors in proportion.", "Without spin–orbit coupling, which lowers free atoms of Tl, Pb, Bi and Po, the cohesive energy is too high.", "A label such as Br1 counts that element's sites, in the structure's order.", "Our list of phases has no other structure of this formula, so none was compared.", "Its gap is called direct or indirect in the zone of the magnetic cell, which is twice as large as the crystal's primitive cell and folds its bands.", "r²SCAN+rVV10 can choose the wrong magnetic order, or give one to a crystal that really has none."], "caution": "Some of these results are doubtful; see the notes after them.", "structure": {"cell": {"a": 6.662, "b": 7.427, "c": 8.013, "alpha": 91.15, "beta": 72.49, "gamma": 90.33}, "sites": [["Tl", "1a", 0, 0, 0], ["Hg", "2i", 0.5013, 0.4554, 0.7358], ["Pd", "1b", 0, 0, 0.5], ["Br", "2i", 0.2454, 0.8896, 0.6505], ["Br", "2i", 0.2575, 0.8879, 0.2292], ["Br", "2i", 0.2401, 0.3778, 0.4985], ["Br", "2i", 0.2352, 0.3666, 1.014]], "relaxed_in": "r²SCAN+rVV10", "before_relaxation": {"source": "a calculated one from the Alexandria database", "space_group": "P-1", "cell": {"a": 6.868, "b": 8.116, "c": 8.225, "alpha": 87.91, "beta": 77.25, "gamma": 89.74}, "sites": [["Tl", "1a", 0, 0, 0], ["Hg", "2i", 0.4996, 0.4462, 0.7338], ["Pd", "1b", 0, 0, 0.5], ["Br", "2i", 0.2289, 0.8929, 0.6706], ["Br", "2i", 0.2333, 0.8861, 0.2577], ["Br", "2i", 0.2575, 0.3827, 0.4752], ["Br", "2i", 0.2673, 0.3359, 0.9926]]}}, "values": {"formation_energy_eV_per_atom": -0.476, "energy_above_hull_meV_per_atom": 90, "cohesive_energy_eV_per_atom": 2.15, "band_gap_eV": 0.2, "gap_is_direct": false, "least_direct_gap_eV": 0.27, "density_g_per_cm3": 5.93, "volume_Å3_per_atom": 31.51, "magnetic_order": "antiferromagnetic", "kind_of_order_is_decided_in_this_method": true, "net_moment_μB_per_formula_unit": 0.0, "formation_energy_with_spin_orbit_eV_per_atom": -0.463, "band_gap_with_spin_orbit_eV": 0.19, "dimensions_of_bonding": 2, "is_polar": false, "nearest_neighbours_Å": {"Pd–Br": 2.46, "Hg–Br": 2.48, "Tl–Br": 2.89}, "neighbours": {"Tl": "6 Br (2 at 2.89, 2 at 3.00 and 2 at 3.15 Å) [TlBr₆ octahedron, angles 75 to 105°]", "Hg": "5 Br (2 at 2.48 to 2.49 and 3 at 2.99 to 3.29 Å, the nearest two 165° apart) [1 more Br at 3.83 Å]", "Pd": "6 Br (4 at 2.46 and 2 at 3.22 Å) [PdBr₄ square, angles 86 to 94°]", "Br1": "1 Pd at 2.46 Å and 1 Tl at 2.89 Å (Pd–Br–Tl 97°)", "Br2": "1 Pd at 2.46 Å, 1 Tl at 3.00 Å and 1 Hg at 3.08 Å", "Br3": "2 Hg at 2.48 and 2.99 Å and 1 Pd at 3.22 Å", "Br4": "2 Hg at 2.49 and 3.29 Å and 1 Tl at 3.15 Å"}, "shortest_distances_of_other_pairs_Å": {"Hg–Hg": 3.86}, "lowest_mixture_of_other_formulas": [{"formula": "HgBr2", "space_group": "Cmc2_1", "share_of_atoms": 0.5, "formation_energy_eV_per_atom": -0.542, "structure_is_from": "the Materials Project"}, {"formula": "Tl2PdBr6", "space_group": "Fm-3m", "share_of_atoms": 0.375, "formation_energy_eV_per_atom": -0.652, "structure_is_from": "Alexandria"}, {"formula": "PdBr2", "space_group": "P2_1/c", "share_of_atoms": 0.125, "formation_energy_eV_per_atom": -0.4, "structure_is_by_analogy": true}], "energy_above_that_mixture_meV_per_atom": 90}, "notes_on_the_results": {"notes": ["DFT reaches this structure both by itself and after a learned potential has taken the relaxation's first steps. No distortion of lower symmetry was looked for, except any that an order of spins or orbitals brings, so the crystal may be unstable against one.", "Through its 6 Br, Tl shares edges with 2 Pd, and corners with 6 Hg. Through its 5 Br, Hg shares edges with 2 Hg, and corners with 3 Tl and 3 Pd. Through its 6 Br, Pd shares edges with 2 Tl, and corners with 6 Hg.", "The strongest bonds, judged by their lengths, form layers, and the shortest contact between those is Hg–Br at 3.08 Å.", "The formation energy is relative to hcp Tl, solid Hg, fcc Pd (ferromagnetic in r²SCAN+rVV10, unlike the real metal; the moments lower that metal by about 10 meV per Pd atom) and solid Br₂.", "Spin–orbit coupling changes the gap by at most a third, and on average narrows the direct gaps by under a third of the least one, so the bands are taken not to be inverted by it.", "In r²SCAN+rVV10, a gap as narrow as this crystal's is often half the real one, or less."]}, "run_times": {"relaxation_and_ground_state": ["The learned potential PET-MAD, first guess at the structure, which DFT may not use (12 atoms): 15 s on 4 vCPUs (AMD EPYC).", "Our DFT code, r²SCAN+rVV10 single point, 20 runs: from 6 s (12 atoms, 48 k-points, light settings) to 43 s (24 atoms, 24 k-points, spin-polarised, light settings) on 16 vCPUs (Intel Xeon), summing to 6.7 min.", "Our DFT code, r²SCAN+rVV10 relaxation, 6 runs (spin-polarised): from 14 s (12 atoms, 48 k-points, 2 steps) to 3.1 min (24 atoms, 120 k-points, 2 steps) on 16 vCPUs (Intel Xeon), summing to 8.2 min.", "Our DFT code, r²SCAN+rVV10 single point with band energies, 4 runs (24 atoms, spin-polarised): from 28 s (18 k-points, bands at 12 k-points) to 3.5 min (120 k-points, bands at 113 k-points) on 16 vCPUs (Intel Xeon), summing to 8.1 min.", "Our DFT code, r²SCAN+rVV10+SOC single point with band energies, 2 runs (24 atoms, 18 k-points): 64 s (bands at 12 k-points) and 2.0 min (with a search for the band edges over many further k-points) on 16 vCPUs (Intel Xeon).", "Together these used 7.0 vCPU-hours."]}}